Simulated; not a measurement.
{"formula": "Cu3(P2O7)2", "space_group": "P2_1/c", "property": "relaxed structure and formation energy", "method": {"name": "r²SCAN", "program": "dft", "known_error": "On oxides and halides in our tests, it missed measured formation enthalpies by 0.07 eV per atom and volumes by 1% on average. Its competing phases and elements may have used any of our builds. Put on one zero, their energies agreed within 0.13 meV per atom in nine of ten, but about one magnetic run in fifty ended in another state."}, "notes": ["The hull is built from a list of measured and predicted phases of these elements, in the same method. Most of those were relaxed by a learned potential and then loosely by DFT, which in a few left the potential's cell as it was.", "In our tests the cohesive energies of 22 transition metals missed by 0.4 eV per atom on average, and a compound carries its elements' errors in proportion.", "The states at the Fermi level are averaged over about 0.1 eV.", "A label such as Cu1 counts that element's sites, in the structure's order.", "The formation energy is relative to fcc Cu, black P (measured enthalpies usually start from red P or else from white P, which lies higher) and O₂ molecules.", "The relaxed crystal is itself among the listed phases, one from the Materials Project.", "Without a U, r²SCAN can turn an insulating oxide or halide with moments into a metal.", "r²SCAN can give a metal moments that are too large, or that the real one lacks, and can choose the wrong order."], "caution": "Some of these results are doubtful; see the notes after them.", "values": {"formation_energy_eV_per_atom": -1.738, "energy_above_hull_meV_per_atom": 57, "cohesive_energy_eV_per_atom": 4.83, "band_gap_eV": 0.0, "states_at_fermi_level_per_eV_per_atom": 0.12, "unenhanced_sommerfeld_coefficient_mJ_per_K2_per_mol_of_atoms": 0.28, "density_g_per_cm3": 3.47, "volume_Å3_per_atom": 12.27, "magnetic_order": "ferromagnetic", "kind_of_order_is_decided_in_this_method": true, "net_moment_μB_per_formula_unit": 1.0, "dimensions_of_bonding": 3, "is_polar": false, "nearest_neighbours_Å": {"P–O": 1.49, "Cu–O": 1.83}, "neighbours": {"Cu1": "6 O (2 at 1.92, 2 at 1.96 and 2 at 2.19 Å) [CuO₆ octahedron, uneven bonds, angles 85 to 95°]", "Cu2": "5 O (4 at 1.83 to 1.89 and 1 at 2.54 Å) [CuO₄ square; 1 more O at 2.93 Å]", "P1 and P2": "4 O at 1.49 to 1.61 Å", "O1": "1 P at 1.53 Å and 2 Cu at 1.87 and 2.54 Å", "O2": "1 P at 1.56 Å and 2 Cu at 1.89 and 2.19 Å", "O3, O4, O6 and O7": "1 P at 1.49 to 1.53 Å and 1 Cu at 1.83 to 1.96 Å (P–O–Cu 127 to 134°)", "O5": "2 P at 1.59 and 1.61 Å (133° apart)"}, "shortest_distances_of_other_pairs_Å": {"Cu–Cu": 3.39}, "lowest_mixture_of_other_formulas": [{"formula": "Cu2P2O7", "space_group": "C2/c", "share_of_atoms": 0.524, "formation_energy_eV_per_atom": -1.811, "structure_is_from": "the Materials Project"}, {"formula": "CuP2O6", "space_group": "C2/c", "share_of_atoms": 0.429, "formation_energy_eV_per_atom": -1.973, "structure_is_from": "the Materials Project"}, {"formula": "O2", "space_group": "C2/m", "share_of_atoms": 0.048, "formation_energy_eV_per_atom": -0.028, "structure_is_from": "the Materials Project"}], "energy_above_that_mixture_meV_per_atom": 57}, "structure": {"cell": {"a": 6.975, "b": 8.492, "c": 9.28, "beta": 110.31}, "sites": [["Cu", "2a", 0, 0, 0], ["Cu", "4e", 0.1937, 0.1324, 0.5138], ["P", "4e", 0.08, 0.728, 0.7987], ["P", "4e", 0.3921, 0, 0.2923], ["O", "4e", 0.0045, 0.1109, 0.6139], ["O", "4e", 0.0225, 0.2173, 0.8794], ["O", "4e", 0.0923, 0.6059, 0.3534], ["O", "4e", 0.2856, 0.0433, 0.1258], ["O", "4e", 0.3053, 0.6654, 0.8268], ["O", "4e", 0.3623, 0.1257, 0.4012], ["O", "4e", 0.3806, 0.0269, 0.6774]], "relaxed_in": "r²SCAN", "before_relaxation": {"source": "a calculated one from the Materials Project", "space_group": "P2_1/c", "cell": {"a": 6.996, "b": 8.513, "c": 9.428, "beta": 110.06}, "sites": [["Cu", "2a", 0, 0, 0], ["Cu", "4e", 0.1927, 0.1291, 0.5167], ["P", "4e", 0.0868, 0.7287, 0.7996], ["P", "4e", 0.3954, 0.0117, 0.2942], ["O", "4e", 0.0016, 0.1073, 0.6184], ["O", "4e", 0.0169, 0.2271, 0.8763], ["O", "4e", 0.1134, 0.608, 0.3661], ["O", "4e", 0.2855, 0.0679, 0.133], ["O", "4e", 0.3075, 0.6583, 0.8178], ["O", "4e", 0.3743, 0.1296, 0.413], ["O", "4e", 0.3768, 0.0152, 0.6792]]}}, "notes_on_the_results": {"notes": ["DFT reaches this structure both by itself and after a learned potential has taken the relaxation's first steps. No distortion of lower symmetry was looked for, except any that an order of spins or orbitals brings, so the crystal may be unstable against one.", "Through its 6 O, Cu1 shares corners with 2 Cu (Cu–O–Cu 112°) and 6 P. Through its 5 O, Cu2 shares an edge with 1 Cu, and corners with 1 Cu (Cu–O–Cu 112°) and 5 P. Through its 4 O, P1 shares corners with 5 Cu and 1 P (P–O–P 133°). Through its 4 O, P2 shares corners with 3 Cu and 1 P (P–O–P 133°).", "Learned potentials relaxed some other structures of this formula and put them higher, and DFT didn't calculate them, so one may still be lower. The nearest is in space group P-1, and is estimated to lie about 25 meV per atom higher."]}, "run_times": {"relaxation_and_ground_state": ["The learned potential PET-MAD, first guess at the structure, which DFT may not use (42 atoms): 22 s on 4 vCPUs (AMD EPYC).", "r²SCAN single point, 17 runs: from 15 s (42 atoms, 60 k-points, light settings) to 96 s (84 atoms, 90 k-points, spin-polarised) on 16 vCPUs (AMD EPYC), summing to 11 min.", "r²SCAN relaxation, 4 runs (spin-polarised): from 45 s (42 atoms, 30 k-points, 8 steps) to 3.8 min (42 atoms, 72 k-points, 16 steps) on 16 vCPUs (AMD EPYC), summing to 7.5 min.", "r²SCAN single point with band energies, 3 runs (42 atoms, 180 k-points, spin-polarised): from 66 s (bands at 9 k-points) to 2.6 min (bands at 162 k-points) on 16 vCPUs (AMD EPYC), summing to 5.2 min.", "Together these used 6.4 vCPU-hours."]}}